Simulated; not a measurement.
{"formula": "SrSeO3", "space_group": "P2_1/c", "property": "large polarons", "method": {"name": "r²SCAN, by Fröhlich's model and Feynman's solution of it, from the band masses, the Born charges and the vibrations at Γ", "program": "dft", "known_error": "In our tests on six simple semiconductors and halides, the electrons' coupling lay within 20% of the value that follows from measurements in five (listed by Devreese, arXiv:cond-mat/0004497) and was half of it in CuCl (whose measured phonon we took from memory), and holes, edges of d or f bands and compounds of Pb, Bi or Po weren't tested."}, "notes": ["Spin–orbit coupling is left out. Where an edge is made of the levels of Se, other than s levels, it can change that carrier's mass severalfold, and the other values change with the mass.", "Masses are in electron masses, at the polar phonons' energy from each band edge, and α is the Fröhlich coupling. The model leaves out short-range forces, which can trap a carrier whatever its α.", "Here k is in the reciprocal vectors of the cell that is given.", "The remaining notes are on the crystal's structure and ground state.", "The gap in r²SCAN is typically 20 to 30% too narrow, by our tests."], "structure": {"cell": {"a": 6.674, "b": 7.106, "c": 8.47, "beta": 127.18}, "sites": [["Sr", "4e", 0.1515, 0.136, 0.3747], ["Se", "4e", 0.3524, 0.665, 0.5994], ["O", "4e", 0.0964, 0.6873, 0.984], ["O", "4e", 0.2206, 0.0195, 0.9421], ["O", "4e", 0.3869, 0.5929, 0.8055]], "relaxed_in": "r²SCAN", "starting_structure": "a calculated one from the Alexandria database"}, "values": {"electron_frohlich_coupling": null, "electron_polaron_binding_meV": null, "electron_polaron_mass_m_e": null, "hole_frohlich_coupling": 10.2, "hole_polaron_binding_meV": null, "hole_polaron_mass_m_e": null, "mean_longitudinal_polar_phonon_meV": 44}, "ground_state": {"method": "r²SCAN", "program": "dft", "energy_above_hull_meV_per_atom": 5, "magnetic_order": "none"}, "notes_on_the_results": {"notes": ["ε∞ is 3.10 and ε₀ is 8.07, and 1/ε∞ − 1/ε₀, as a mean over directions, is 0.199. The longitudinal polar modes that screen most lie between 20 and 104 meV. One mean stands for them only roughly.", "Electrons, at the zone-boundary point k = (0.5, 0, 0): the conductivity mass is 1.1, and α uses ⟨√m⟩² = 1.4. Summed over the polar modes, α is 4.27, and with a mean phonon of 45 meV the length √(ħ/2mω) is 7.9 Å. The polaron is bound by 203 meV, and its mass is 6.5. With the band's anisotropy, the coupling is taken to add to the polaron's mass as α = 5.79 would in a round band. By direction and band, the masses run from about 0.51 to 5.7 or more, so one mass stands for them only roughly. The polaron's mass is unsure, since at so strong a coupling it rises steeply with any error in α, and the carrier may trap itself. None of these numbers for the electrons counts as a value, since in r²SCAN another valley at Γ, or a flat stretch of the band, lies within 0.05 eV of their edge, and the model leaves that out.", "Holes, at the zone-boundary point k = (0.5, 0.5, −0.5): the conductivity mass is 6.0, and α uses ⟨√m⟩² = 8.1, over 2 bands. Summed over the polar modes, α is 10.22, and with a mean phonon of 45 meV the length √(ħ/2mω) is 3.2 Å. The polaron is bound by 630 meV, and its mass is 6900. With the band's anisotropy, the coupling is taken to add to the polaron's mass as α = 16.28 would in a round band. The bands' mixing, which is left out, would make the polaron heavier. By direction and band, the masses run from about 2.0 to 110 or more, so one mass stands for them only roughly. The polaron's binding and mass count as no value, since so strongly coupled a carrier may well trap itself and hop, which a large polaron's model doesn't describe. At the zone-boundary point k = (0.5, 0, 0) the valence bands are within 0.03 eV of this edge, which a parabola with that conductivity mass wouldn't be, so the holes' values are rough.", "The remaining notes are on the crystal's structure and ground state.", "The crystal lies 5 meV per atom above another structure of this formula, a measured one (COD 2213989) in space group P2_1/m."]}, "run_times": {"this_property": ["r²SCAN DFPT Γ-point phonons, permittivity and Born charges with their ground state (20 atoms, 36 k-points, further k-points of its own for the field's response): 89 s on 16 vCPUs (Intel Xeon).", "r²SCAN single point with band energies, 2 runs (20 atoms, 36 k-points, bands at 105 k-points): 18 to 24 s each on 16 vCPUs (Intel Xeon).", "r²SCAN single point with band energies, 2 runs (20 atoms, 36 k-points, bands at 5 k-points): 25 to 28 s each on 4 vCPUs (Intel Xeon).", "Together these used 38 vCPU-minutes."]}}